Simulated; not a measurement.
{"formula": "Mn2FeTaO6", "space_group": "R3", "property": "electronic permittivity and Born charges", "method": {"name": "HSE06 perturbation theory, with the ions held, on the structure from r²SCAN+U (U = 1.7 eV on Mn and 2.5 eV on Fe), in its magnetic order", "program": "dft", "known_error": "In our tests of HSE06 on 15 magnetic insulators, beside four in which it gave no value or didn't finish, the electronic permittivity was typically 6% from the measured one, and no crystal's mean error was much over 10%, except in two compounds of Eu, whose values were 20 and 51% too high."}, "notes": ["The indices and the reflectance, at normal incidence, hold well below the gap and above the vibrations, and the polarisability is by Clausius and Mossotti's relation. A single permittivity is a mean over directions, and the single index and the reflectance follow from the mean electronic permittivity. The principal indices are listed lowest first, and the birefringence is their spread.", "Tensors have x along a and y in the plane of a and b, and a Born tensor is that of the atom at its site's listed position, with a row for each direction of the field. An element's sites are numbered in the structure's order.", "The structure's stability wasn't tested in HSE06.", "The values leave out spin–orbit coupling.", "The remaining notes are on the crystal's structure and ground state.", "A non-collinear magnetic order, of which none was calculated, may be lower.", "In our tests on oxides, the gap in r²SCAN with a U missed measured ones by 0.5 eV on average, and was about as often too wide as too narrow.", "r²SCAN+U can choose the wrong magnetic order, or give one to a crystal that really has none."], "structure": {"cell": {"a": 5.269, "c": 13.924}, "sites": [["Mn", "3a", 0, 0, 0], ["Mn", "3a", 0, 0, 0.4968], ["Fe", "3a", 0, 0, 0.7204], ["Ta", "3a", 0, 0, 0.2172], ["O", "9b", 0.0519, 0.3412, 0.2853], ["O", "9b", 0.0541, 0.7025, 0.7867]], "relaxed_in": "r²SCAN+U (U = 1.7 eV on Mn and 2.5 eV on Fe)", "starting_structure": "a calculated one from the Materials Project"}, "values": {"electronic_permittivity": 5.03, "refractive_index": 2.24, "principal_refractive_indices": [2.187, 2.269, 2.269], "birefringence": 0.082, "reflectance_below_the_gap": 0.147, "electronic_polarisability_Å3_per_formula_unit": 15.3, "electronic_permittivity_tensor": [[5.15, 0, 0], [0, 5.15, 0], [0, 0, 4.78]], "born_charges_e": [{"site": "Mn1", "mean": 2.43, "tensor": [[2.48, 0.19, 0], [-0.19, 2.48, 0], [0, 0, 2.33]]}, {"site": "Mn2", "mean": 2.33, "tensor": [[2.49, 0.05, 0], [-0.05, 2.49, 0], [0, 0, 2.01]]}, {"site": "Fe", "mean": 4.23, "tensor": [[4.33, -0.46, 0], [0.46, 4.33, 0], [0, 0, 4.03]]}, {"site": "Ta", "mean": 6.81, "tensor": [[6.94, 0.62, 0], [-0.62, 6.94, 0], [0, 0, 6.53]]}, {"site": "O1", "mean": -2.65, "tensor": [[-2.05, 0.38, 0.43], [0.4, -3.41, -1.02], [0.49, -1.15, -2.48]]}, {"site": "O2", "mean": -2.62, "tensor": [[-3.1, 0.32, -0.9], [0.57, -2.26, 0.66], [-0.84, 0.45, -2.49]]}]}, "ground_state": {"method": "r²SCAN+U", "program": "dft", "energy_above_hull_meV_per_atom": 29, "magnetic_order": "antiferromagnetic"}, "run_times": {"this_property": ["HSE06 single point (20 atoms, 25 k-points, spin-polarised): 21 s on 16 vCPUs (AMD EPYC).", "HSE06 DFPT permittivity and Born charges with their ground state (20 atoms, 25 k-points, further k-points of its own for the field's response, spin-polarised): 2.4 min on 32 vCPUs (AMD EPYC).", "Together these used 83 vCPU-minutes."]}}